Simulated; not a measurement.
{"formula": "Ba4Nb2TeO12", "space_group": "R3m", "property": "point defect", "of": {"defect": "F on O's site", "site": ["O", "9b", 0.1695, 0.8305, 0.5023]}, "method": {"name": "r²SCAN supercell at one k-point, searched from several starting structures in PBEsol, corrected for its size, and set against HSE06's band edges", "program": "VASP 6.6.1, with our DFT code for the band edges and the permittivity, and pydefect 0.10.1 for the correction"}, "notes": ["Only the nearest neighbours are listed, so longer bonds may be left out. In such a compound of Nb, HSE06's gap may be too wide as well as too narrow, and the levels' depths err with it. The edges' error also passes into the formation energies of charged states, and of those with a shallow or localised carrier.", "The remaining notes are on the crystal's structure and ground state.", "In a wide-gap oxide of Ti, V, Nb, Ta, Mo or W, the gap in r²SCAN is typically 0 to 15% below the measured edge of absorption, by our tests."], "caution": "Some of these results are doubtful; see the notes after them.", "values": {"host_band_gap_eV": 4.43, "stable_charges": [1], "further_charges_may_be_stable": true, "transition_levels": [], "formation_energy_with_fermi_level_at_valence_band_top_eV": {"+1": -1.74}, "formation_energy_with_fermi_level_in_mid_gap_eV": 0.47, "growth_for_these_energies": {"favours_the_defect": "most", "chemical_potentials_from_elements_at_0_K_eV": {"F": -3.58, "O": -1.28}, "in_equilibrium_with": ["solid Ba₅Nb₄O₁₅ from the Materials Project", "solid Ba₃Te₂O₉ from the Materials Project", "solid BaF₂ from the Materials Project", "solid BaTeO₃ from the Materials Project", "solid Ba₂Nb₂TeO₁₀ from the Materials Project"]}}, "structure": {"cell": {"a": 5.793, "c": 28.393}, "sites": [["Ba", "3a", 0, 0, 0], ["Ba", "3a", 0, 0, 0.1478], ["Ba", "3a", 0, 0, 0.4228], ["Ba", "3a", 0, 0, 0.576], ["Nb", "3a", 0, 0, 0.2854], ["Nb", "3a", 0, 0, 0.8642], ["Te", "3a", 0, 0, 0.7063], ["O", "9b", 0.161, 0.839, 0.7402], ["O", "9b", 0.1695, 0.8305, 0.5023], ["O", "9b", 0.1711, 0.8289, 0.9172], ["O", "9b", 0.1721, 0.8279, 0.3299]], "relaxed_in": "r²SCAN", "starting_structure": "a guess, made by putting other elements into another crystal's structure, and relaxing or resizing it with learned potentials"}, "ground_state": {"method": "r²SCAN", "program": "our DFT code", "energy_above_hull_meV_per_atom": 1, "magnetic_order": "none"}, "notes_on_the_results": {"notes": ["Charges from +1 to −1 were calculated, in a supercell of 57 atoms whose images lie 10.0 Å apart. There, at one mean-value k-point, away from Γ, VASP relaxed twelve defect structures with PBEsol, and then, with r²SCAN, the best at each charge that the defect held. A relaxation stops, often at its first step in the second functional, once it is predicted to gain under 4 meV more in the first or 8 meV in the second, and that gain is counted. One that runs out of steps may have up to 50 meV left. The size correction (after Kumagai and Oba) uses a static permittivity of 17 to 35 by axis. Of three sites it is on the one that is lowest at a charge of +1, by 0.46 and 0.62 eV in PBEsol. Its other charges were started only there, and on another site its levels may differ. Of the four sites that O has, only three were calculated.", "Aligned by the mean electrostatic potential, HSE06's valence-band top lies 0.80 eV below r²SCAN's, and its conduction-band bottom 0.33 eV above r²SCAN's, whose gap is 3.31 eV with the supercell's settings. These values leave out spin–orbit coupling, which narrows the ground state's gap by 0.02 eV. Unless it is said below, a deep level stays put while those edges move, so its depth changes by that edge's shift.", "At a charge of +1, it has 1 Nb at 2.08 Å and 4 Ba at 2.70 to 3.01 Å, where O had 1 Nb at 1.83 Å and 4 Ba at 2.70 to 2.96 Å. At a charge of −1, it has 1 Nb at 2.08 Å and 4 Ba at 2.74 to 3.00 Å, where O had 1 Nb at 1.83 Å and 4 Ba at 2.70 to 2.96 Å.", "These energies put the crystal 1 meV per atom above its competing phases of other formulas, which is within the functional's error, so it is taken as level with them, which narrows the chemical potentials' range or fixes them.", "At a charge of −1, but for the move of the conduction-band bottom to HSE06's, electrons are bound hardly more deeply than in the perfect crystal, if at all, and may lie on the host. So that charge isn't counted. Whether a charge more negative than +1 is stable isn't known, since that turns on an energy that this method can't give.", "These numbers aren't settled, and are only for information. With the Fermi level at the valence-band top, the formation energy came out at 1.55 eV at a charge of 0 and 3.73 eV at −1. Counted from the valence-band top, the runs put the level (+1/−1) at 2.73 eV.", "F₂ and O₂ are taken as no richer than at 1000 K and 1 bar, and all else is at 0 K. With the Fermi level less than 1.74 eV above the valence-band top its energy is below zero, so it would form until it had pushed the Fermi level back. The supercell's shape and volume were held, and the strain around this F reaches its images, so the formation energies may be too high or too low."], "on_the_method": {"known_error": "Twenty donors' levels were 0.15 eV from measured ones on average, but the seven deeper than 0.1 eV were 0.4 off and the worst 1.4; formation energies were 0.5 eV off for Schottky and Frenkel pairs, nearly all in halides, and a like calculation of neutral oxygen vacancies was 0.8 eV off."}}, "run_times": {"this_property": ["Our DFT code, r²SCAN single point (19 atoms, 32 k-points): 12 s on 4 vCPUs (AMD EPYC).", "Our DFT code, HSE06 single point with band energies (19 atoms, 25 k-points, bands at 3 k-points): 44 s on 16 vCPUs (AMD EPYC).", "Our DFT code, r²SCAN single point with band energies (19 atoms, 64 k-points, bands at 4 k-points): 14 s on 4 vCPUs (AMD EPYC).", "Our DFT code, r²SCAN DFPT Γ-point phonons, permittivity and Born charges with their ground state (19 atoms, 32 k-points, further k-points of its own for the field's response): 43 s on 16 vCPUs (AMD EPYC).", "pydefect, finite-size charge corrections, 11 runs: 2 to 3 s each on 4 vCPUs (Intel Xeon), summing to 23 s.", "Its runs, timed or not, include those on the perfect crystal, and any on an element, but not those behind its hull of competing phases."]}}